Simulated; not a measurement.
{"material": "amorphous Si₅₂Ge₄₈ oxide", "family": "silicate glasses and oxynitrides", "design": {"base": "Si", "second": "Ge", "second_percent": 48, "third": null, "third_percent": 0, "fourth": null, "fourth_percent": 0, "nitrogen": 0}, "nominal_atomic_percent": {"Ge": 16.0, "O": 66.67, "Si": 17.33}, "method": "One cell of this glass, which learned potentials quenched from the melt and DFT then relaxed. One cell's values scatter about the glass's. Springs kept the hot anions from pairing. So fast a quench leaves more disorder than a real glass has, and the composition may really crystallise or unmix. VASP then calculated the cells in r²SCAN+rVV10 at one k-point, without spin. A cell counts as relaxed if no force is over 0.15 eV/Å. A learned potential proposes how the ions follow a strain or a field, and directions in which it slides are pinned. That can leave one cell's modulus a fifth too high. The moduli are Voigt's averages, an upper bound. Neighbours are counted within 1.32 times the cation's usual distance to its three nearest anions, and their means are over the cations. The mean bond length averages each kind of bond's median. The formation energy is from the elements' crystals and molecules, whose runs had their own cutoff and k-meshes, with no correction. The electrons' responses are plain r²SCAN's. The spectrum is of independent electrons on a finer mesh, with the empty bands raised by HSE06's shift. Tauc's line is fitted where α is 30,000 to 200,000 per cm, and no gap is given where it ends well below the cells' lowest transitions. The index is at 633 nm, from ε∞ in a finite field, with that spectrum's dispersion.", "check_against_measurements": {"summary": "Against measurements on dense films and bulk glasses of oxides and oxynitrides, this method's mean error, and its root-mean-square error in a change, were: density 1% low and 5% (45 cases); Young's modulus 18% low and 21% (29 cases); index 1% high and 3% (34 cases); dielectric constant κ 3% low and 37% (76 cases); Tauc gap 13% low and 23% (31 cases, and 1 with no value). Over amorphous materials of all sorts, they were 1% high and 2% for 50 bond lengths, and 1% high and 13% for 53 coordination numbers. No formation energy or thermal conductivity was compared.", "properties": {"density": {"bar": "met", "least_change_taken_as_resolved": "12%"}, "Young's modulus": {"bar": "missed, with an error in a change of 21% (23% among films), against a bar of 11% and 64% for predicting no change", "least_change_taken_as_resolved": "26%"}, "refractive index": {"bar": "missed, with an error in a change of 4.1% among films, against a bar of 3.5% and 19% for predicting no change", "least_change_taken_as_resolved": "7%"}, "dielectric constant κ": {"bar": "missed, with an error in a change of 37% (45% among films), against a bar of 15% and 90% for predicting no change", "least_change_taken_as_resolved": "57%"}, "Tauc gap": {"bar": "missed, with an error in a change of 23%, against a bar of 9% and 39% for predicting no change", "least_change_taken_as_resolved": "26%"}, "mean bond length": {"bar": "missed, with an error in a change of 2.7% among films, against a bar of 2% and 22% for predicting no change", "least_change_taken_as_resolved": "4%"}, "mean coordination number": {"bar": "missed, with an error in a change of 13% (15% among films), against a bar of 10% and 69% for predicting no change", "least_change_taken_as_resolved": "17%"}}}, "atoms_in_the_cell": {"Ge": 16, "O": 66, "Si": 17}, "density_g_per_cm3": 3.027, "youngs_modulus_gpa": 67.555, "mean_coordination": 4.03, "mean_bond_length_angstrom": 1.687, "formation_energy_ev_per_atom": -2.344, "static_dielectric_constant": 4.845, "refractive_index": 1.56, "tauc_gap_ev": 5.318, "bulk_modulus_gpa": 38.249, "shear_modulus_gpa": 28.016, "electronic_dielectric_constant": 2.396, "hse06_gap_between_levels_at_gamma_ev": 5.399, "failures": [], "structure_from_the_learned_potential": {"cubic_cell_side_angstrom": 11.48, "positions_angstrom": {"Ge": [[10.967, 8.266, 7.188], [4.034, 1.203, 2.07], [10.017, 5.562, 5.923], [2.794, 7.134, 2.768], [6.927, 5.709, 7.661], [9.049, 2.467, 6.292], [5.373, 7.654, 1.275], [7.946, 8.246, 6.073], [1.547, 5.332, 5.254], [0.012, 0.442, 11.087], [4.005, 11.243, 8.256], [5.31, 3.551, 0.408], [7.589, 4.101, 9.579], [9.954, 3.806, 1.451], [1.215, 3.038, 0.557], [7.291, 5.33, 1.524]], "O": [[8.061, 6.523, 6.535], [3.739, 8.315, 6.277], [1.834, 3.688, 2.053], [7.366, 10.823, 3.692], [4.235, 10.425, 9.775], [2.202, 3.275, 10.663], [9.198, 3.445, 9.572], [6.115, 4.072, 1.875], [11.421, 4.659, 5.34], [5.384, 6.3, 7.082], [7.759, 8.38, 4.36], [10.301, 4.751, 2.873], [6.403, 8.706, 6.809], [8.893, 4.216, 6.093], [9.442, 9.009, 6.618], [3.276, 1.987, 3.427], [10.325, 7.124, 1.886], [7.487, 5.892, 9.368], [0.063, 8.157, 11.218], [3.36, 8.767, 2.761], [10.635, 6.545, 7.253], [10.253, 2.123, 7.493], [5.516, 0.044, 7.378], [4.314, 3.694, 9.163], [6.02, 1.217, 4.982], [2.735, 10.432, 7.359], [5.703, 0.874, 2.421], [3.363, 1.304, 8.66], [0.128, 4.07, 8.598], [4.501, 8.393, 11.444], [11.198, 3.883, 0.244], [10.207, 11.173, 0.54], [2.366, 10.109, 4.743], [6.589, 3.227, 10.718], [2.329, 8.536, 9.895], [2.337, 5.418, 9.342], [4.214, 4.863, 11.397], [9.919, 6.72, 4.57], [8.042, 6.096, 2.886], [2.404, 3.975, 4.615], [11.104, 1.66, 9.895], [4.669, 8.102, 8.767], [0.971, 8.663, 6.333], [6.346, 8.833, 2.157], [4.914, 2.526, 6.879], [6.932, 3.974, 7.907], [9.857, 2.218, 2.148], [3.123, 11.184, 2.177], [2.096, 6.701, 4.306], [10.554, 11.467, 3.196], [1.023, 1.311, 0.761], [0.561, 2.119, 3.773], [1.761, 5.786, 6.925], [4.227, 2.176, 0.632], [4.799, 10.549, 4.131], [7.605, 1.673, 6.901], [1.49, 7.064, 1.619], [9.554, 1.804, 4.773], [2.388, 3.391, 7.501], [8.955, 9.532, 2.203], [4.345, 6.521, 2.205], [6.553, 6.567, 0.559], [11.304, 8.835, 8.78], [8.582, 4.526, 0.63], [0.093, 9.391, 2.024], [0.895, 10.62, 10.369]], "Si": [[1.955, 2.91, 3.493], [3.768, 2.716, 7.991], [9.662, 6.231, 3.052], [0.789, 9.027, 10.056], [3.263, 4.395, 10.182], [5.983, 0.127, 3.828], [7.596, 9.346, 3.069], [0.143, 7.921, 1.329], [1.561, 4.67, 8.097], [10.303, 10.421, 1.995], [10.558, 2.841, 8.917], [3.923, 8.839, 10.004], [2.443, 9.348, 6.185], [5.016, 7.894, 7.202], [6.037, 1.384, 6.576], [10.525, 1.574, 3.508], [3.363, 10.198, 3.468]]}}, "structure_relaxed_by_dft": {"cubic_cell_side_angstrom": 11.392, "positions_angstrom": {"Ge": [[10.839, 8.241, 7.14], [3.977, 1.174, 2.022], [9.896, 5.536, 5.937], [2.775, 7.03, 2.731], [6.844, 5.633, 7.579], [8.987, 2.427, 6.26], [5.328, 7.58, 1.265], [7.854, 8.19, 5.998], [1.51, 5.307, 5.242], [0.088, 0.453, 11.034], [3.94, 11.167, 8.19], [5.259, 3.522, 0.434], [7.528, 4.063, 9.525], [9.892, 3.766, 1.455], [1.252, 3.066, 0.568], [7.231, 5.265, 1.57]], "O": [[7.993, 6.459, 6.457], [3.664, 8.239, 6.189], [1.867, 3.725, 2.064], [7.337, 10.753, 3.643], [4.194, 10.326, 9.694], [2.197, 3.294, 10.555], [9.124, 3.383, 9.534], [6.053, 4.004, 1.924], [11.312, 4.605, 5.396], [5.309, 6.212, 6.956], [7.667, 8.288, 4.285], [10.252, 4.673, 2.905], [6.313, 8.636, 6.722], [8.788, 4.169, 6.06], [9.325, 8.984, 6.552], [3.26, 1.95, 3.409], [10.253, 7.016, 1.86], [7.41, 5.853, 9.284], [0.04, 8.089, 11.105], [3.361, 8.662, 2.714], [10.514, 6.522, 7.276], [10.214, 2.111, 7.448], [5.443, 0.03, 7.294], [4.302, 3.724, 9.075], [5.99, 1.24, 4.911], [2.669, 10.364, 7.289], [5.661, 0.867, 2.343], [3.317, 1.325, 8.61], [0.108, 4.107, 8.574], [4.43, 8.275, 11.344], [11.136, 3.895, 0.252], [10.193, 11.074, 0.548], [2.316, 10.037, 4.664], [6.53, 3.179, 10.661], [2.292, 8.427, 9.761], [2.329, 5.463, 9.293], [4.204, 4.872, 11.334], [9.895, 6.693, 4.566], [7.99, 6.004, 2.941], [2.414, 3.966, 4.623], [11.083, 1.667, 9.845], [4.628, 7.996, 8.675], [0.908, 8.603, 6.243], [6.294, 8.804, 2.087], [4.853, 2.511, 6.799], [6.867, 3.899, 7.852], [9.796, 2.16, 2.114], [3.071, 11.068, 2.105], [1.999, 6.668, 4.247], [10.531, 11.345, 3.2], [1.085, 1.335, 0.801], [0.569, 2.13, 3.755], [1.741, 5.829, 6.891], [4.142, 2.167, 0.597], [4.76, 10.482, 4.066], [7.553, 1.613, 6.868], [1.509, 6.943, 1.535], [9.476, 1.763, 4.737], [2.347, 3.425, 7.454], [8.922, 9.43, 2.169], [4.35, 6.422, 2.228], [6.536, 6.503, 0.57], [11.182, 8.89, 8.701], [8.511, 4.477, 0.642], [0.147, 9.262, 2.03], [0.988, 10.55, 10.329]], "Si": [[1.967, 2.911, 3.49], [3.726, 2.732, 7.925], [9.615, 6.16, 3.067], [0.782, 8.976, 9.966], [3.261, 4.427, 10.106], [5.952, 0.146, 3.761], [7.549, 9.276, 3.01], [0.157, 7.809, 1.293], [1.531, 4.711, 8.061], [10.28, 10.307, 1.994], [10.502, 2.836, 8.874], [3.878, 8.739, 9.903], [2.379, 9.282, 6.109], [4.939, 7.804, 7.103], [5.983, 1.372, 6.511], [10.465, 1.543, 3.487], [3.329, 10.101, 3.405]]}}, "run_times": ["melt and quench on the learned potential PET-MAD-S 1.6 (with VASP's single points, to correct its pressure), 6 runs (99 to 102 atoms): 4,072 to 9,634 s each on 4 vCPUs (AMD EPYC, Intel Xeon).", "r²SCAN+rVV10 relaxation in VASP, 6 runs (99 to 102 atoms): 577 to 1,751 s each on 16 vCPUs (AMD EPYC, Intel Xeon).", "r²SCAN response to a field in VASP, 4 runs (99 to 102 atoms): 1,279 to 3,239 s each on 16 vCPUs (AMD EPYC, Intel Xeon).", "r²SCAN response to a field in VASP (again, by damped steps, as the Born charges had missed their sum rule), 3 runs (99 atoms): 2,596 to 4,060 s each on 16 vCPUs (AMD EPYC).", "r²SCAN+rVV10 force constants in VASP, 4 runs (99 to 102 atoms): 1,189 to 2,217 s each on 16 vCPUs (AMD EPYC, Intel Xeon).", "r²SCAN+rVV10 elastic constants in VASP, 6 runs (99 to 102 atoms): 1,390 to 2,364 s each on 16 vCPUs (AMD EPYC, Intel Xeon).", "HSE06 levels in VASP, 4 runs (99 to 102 atoms): 240 to 327 s each on 16 vCPUs (AMD EPYC, Intel Xeon).", "r²SCAN optical spectrum in VASP, 4 runs (99 to 102 atoms): 701 to 1,272 s each on 16 vCPUs (AMD EPYC)."]}